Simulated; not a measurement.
{"formula": "VSiF6", "space_group": "R-3", "property": "refractive index and optical absorption", "method": {"name": "r²SCAN+U by independent particles, moved to HSE06's gap, without excitons, local fields, phonons or spin–orbit coupling", "program": "dft", "known_error": "We have no test on magnets, and in our tests on 54 other crystals with direct gaps over 1.2 eV, it missed the refractive index measured below the gap by 3% on average."}, "notes": ["In a magnet one shift for all transitions is crude, and those within an ion's own shell, which colour many such crystals, are missing.", "The onsets share the error of HSE06's gap. In our tests on 44 magnetic insulators of 3d metals, HSE06 missed the measured gap, mostly an edge of absorption, by 0.7 eV on average, and was usually too wide.", "Coordinates of k are in the reciprocal axes of the conventional cell.", "The remaining notes are on the crystal's structure and ground state.", "In our tests on five chlorides and bromides, the gap in r²SCAN with a U was up to 1.5 eV too narrow. We have tested no fluoride, whose gap may be several eV too narrow.", "r²SCAN+U can choose the wrong magnetic order, or give one to a crystal that really has none."], "caution": "The crystal's structure or ground state is in some doubt; see the notes after the results.", "values": {"refractive_index_at_long_wavelengths": 1.43, "electronic_permittivity": 2.05, "refractive_index_at_589_nm": 1.44, "birefringence_at_long_wavelengths": 0.001, "birefringence_at_589_nm": 0.001, "abbe_number": 110, "onset_of_direct_absorption_at_1_per_μm_eV": 5.23, "onset_above_band_gap_eV": 0.21, "onset_of_direct_absorption_at_10_per_μm_eV": 10.15, "direct_absorption_at_589_nm_per_μm": 0, "efficiency_of_an_ideal_solar_cell_0.5_μm_thick_by_direct_absorption_percent": 0.0}, "structure": {"cell": {"a": 4.933, "c": 13.118}, "sites": [["V", "3a", 0, 0, 0], ["Si", "3b", 0, 0, 0.5], ["F", "18f", 0.027, 0.2925, 0.5744]], "relaxed_in": "r²SCAN+U (U = 1 eV on V)", "starting_structure": "a calculated one from the Alexandria database"}, "ground_state": {"method": "r²SCAN+U", "program": "dft", "energy_above_hull_meV_per_atom": 0, "magnetic_order": "ferromagnetic", "kind_of_order_is_decided_in_this_method": false}, "notes_on_the_results": {"notes": ["Every transition is moved up by 1.21 eV, which makes the least direct gap 5.06 eV, as in HSE06. The band gap in HSE06 is 5.02 eV, and without phonons nothing is absorbed between the two.", "The transition across r²SCAN+U's least direct gap, at the zone-boundary point k = (0, 0.5, 1), is forbidden or nearly so: its Kane energy 2|p|²/m is under 0.01 eV. No transition at that point up to 3.0 eV higher has a mean Kane energy of 1 eV.", "The polarisations' onsets lie close together: their spread, from where one reaches 1 per μm to where all do, is 0.02 eV.", "Up to 12 eV, the mean ε₂, smoothed, has a peak of 1.7 at 11.3 eV.", "The remaining notes are on the crystal's structure and ground state.", "The magnetic order is undecided, since the lowest states are too close to rank with confidence.", "The gap depends on the order: in r²SCAN+U and on the same k-points, another state, with opposed spins and no net moment, has a gap that is 0.12 eV wider."]}, "run_times": {"this_property": ["HSE06 single point (8 atoms, 4×4×4 k-mesh, spin-polarised): 12 s on 16 vCPUs (AMD EPYC).", "r²SCAN+U single point with independent-particle optics, 2 runs (8 atoms, 8×8×8 k-mesh, spin-polarised): 35 s (1 k-point for the optics, 19 empty bands) and 6.6 min (27 empty bands) on 4 vCPUs (AMD EPYC).", "Together these used 32 vCPU-minutes."]}}